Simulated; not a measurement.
{"formula": "SrH2", "space_group": "Pnma", "property": "relaxed structure and ground state", "method": {"name": "rVV10", "program": "VASP 6.6.1", "in_general": "The crystal is relaxed with density functional theory in VASP, a plane-wave PAW code, using rVV10, a nonlocal van der Waals functional, with spin. DFT starts from a learned potential's guess (PET-MAD or PET-OMat) where that lies near the starting structure, and from the starting structure too where the guess goes far. A few collinear magnetic orders are tried wherever a moment survives, and the relaxation keeps the starting symmetry unless such an order lowers it. All this is at 0 K, for perfectly ordered crystals, without zero-point energy, spin–orbit coupling or a Hubbard U. VASP gives the energies, forces and stresses, and our own optimiser moves the atoms and the cell, with the stress corrected for the finite cutoff."}, "values": {"volume_Å3_per_atom": 14.81, "density_g_per_cm3": 3.35, "formation_energy_eV_per_atom": -0.633, "band_gap_eV": 3.23, "least_direct_gap_eV": 3.94, "magnetic_order": "none"}, "structure": {"cell": {"a": 6.34, "b": 3.837, "c": 7.305}, "sites": [["Sr", "4c", 0.24, 0.25, 0.1117], ["H", "4c", 0.3552, 0.25, 0.4277], ["H", "4c", 0.473, 0.25, 0.823]], "relaxed_in": "rVV10", "starting_structure": "a measured one, of the deuterated compound, from the Crystallography Open Database", "before_relaxation": {"space_group": "Pnma", "cell": {"a": 6.361, "b": 3.857, "c": 7.303}, "sites": [["Sr", "4c", 0.2393, 0.25, 0.1105], ["H", "4c", 0.37, 0.25, 0.42], ["H", "4c", 0.45, 0.25, 0.83]]}}, "measured": ["Measured at 293 K: a = 6.361 Å, b = 3.857 Å and c = 7.303 Å (European Journal of Solid State and Inorganic Chemistry 33, 453, 1996; COD 4030810). That crystal had deuterium in place of hydrogen. The relaxed volume is 0.8% smaller. In the measured cell, the relaxed fractional coordinates put every atom but H within 0.01 Å of its measured place, and every H within 0.16 Å."], "notes_on_the_results": {"notes": ["Relaxed SrH₂: space group Pnma, 12 atoms in the primitive cell, 14.81 Å³ per atom, 3.35 g/cm³", "Neighbours: Sr has 9 H at 2.42 to 2.81 Å. H1 has 4 Sr (3 at 2.42 and 1 at 2.46 Å). H2 has 5 Sr (1 at 2.57, 2 at 2.69 and 2 at 2.81 Å). The shortest Sr–Sr distance is 3.76 Å.", "DFT ends in this structure both from the starting structure and from a learned potential's guess.", "Formation energy: −0.633 eV per atom, from fcc Sr (space group Fm-3m) and H₂ molecules.", "Magnetism: no moments survive from a start with parallel spins.", "Band gap (rVV10): 3.23 eV, indirect, from Γ to a point near k = (0.46, 0.37, 0). The least direct gap is 3.94 eV, at a point near k = (0, 0, 0.28). Here k is in the reciprocal axes of the conventional cell."]}, "run_times": {"this_calculation": ["VASP, rVV10 single point, 3 runs (12 atoms): from 49 s (45 k-points, spin-polarised, light settings) to 52 s (108 k-points) on 16 vCPUs (Intel Xeon), summing to 2.5 min.", "The learned potential PET-OMat, finite-difference Hessian to precondition DFT's relaxation, 2 runs (12 atoms): 8 to 10 s each on 4 vCPUs (Intel Xeon).", "VASP, rVV10 relaxation, 2 runs (12 atoms): 63 s (45 k-points, 3 steps) and 86 s (24 k-points, 4 steps) on 16 vCPUs.", "VASP, rVV10 single point with band energies (12 atoms, 54 k-points, bands at 119 k-points): 92 s on 16 vCPUs (Intel Xeon).", "Together these used 1.8 vCPU-hours."]}}